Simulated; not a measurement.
{"series": "Responses to fields and strains: Fluorite oxides with 2 Y on cation sites and 2 Ta on cation sites, in a cell of 32 formula units, as a (001) film at -2% strain", "what_changes": "the host", "about": "These values are gathered from the members' own records, and the series may have further members that aren't given here. A pair of members is compared in the methods that have both. The methods disagree on it if two put it in opposite orders, each by more than any stated margin, and it's otherwise too close to tell if one is within that margin. Signs are counted likewise. A percentage is null where the mean size is within the margin. Agreement between methods doesn't show that they're right.", "quantities": [{"quantity": "the polar phase's static permittivity normal to the film", "methods_and_checks": ["DFT, for one domain at 0 K, from structures that the learned potential PET-MAD proposed. Each functional has its own relaxations. Against measurements, the static permittivity of stress-free cells in r²SCAN+rVV10 had errors of −31 to +145% (8 values) in HfO2 and its alloys and −11 to +27% (6 values) in ZrO2 and its alloys."], "members": [{"member": "Hf0.5Zr0.5O2", "r²SCAN+rVV10": 23.4, "r²SCAN": 24.0, "PBEsol": 24.1, "LDA": 22.9}, {"member": "HfO2", "r²SCAN+rVV10": 21.1, "r²SCAN": 21.6, "PBEsol": 22.0, "LDA": 20.8}, {"member": "ZrO2", "r²SCAN+rVV10": 26.1, "r²SCAN": 26.8, "PBEsol": 26.8, "LDA": 25.4}], "agreement": {"margin": 0.3, "all methods": {"on_each_member's_sign": {"agree": 3, "disagree": 0}, "on_each_pair's_order": {"agree": 3, "disagree": 0}}, "r²SCAN against r²SCAN+rVV10": {"on_each_member's_sign": {"agree": 3, "disagree": 0}, "on_each_pair's_order": {"agree": 3, "disagree": 0}, "mean_difference": 0.6, "mean_absolute_difference_as_percent_of_the_mean_size": 2.5, "mean_absolute_difference_in_changes_between_members_as_percent_of_their_mean_size": 4.0}, "PBEsol against r²SCAN+rVV10": {"on_each_member's_sign": {"agree": 3, "disagree": 0}, "on_each_pair's_order": {"agree": 3, "disagree": 0}, "mean_difference": 0.767, "mean_absolute_difference_as_percent_of_the_mean_size": 3.3, "mean_absolute_difference_in_changes_between_members_as_percent_of_their_mean_size": 4.0}, "LDA against r²SCAN+rVV10": {"on_each_member's_sign": {"agree": 3, "disagree": 0}, "on_each_pair's_order": {"agree": 3, "disagree": 0}, "mean_difference": -0.5, "mean_absolute_difference_as_percent_of_the_mean_size": 2.1, "mean_absolute_difference_in_changes_between_members_as_percent_of_their_mean_size": 8.0}}}, {"quantity": "the polar phase's e33, in C/m²", "methods_and_checks": ["DFT, for one domain at 0 K, from structures that the learned potential PET-MAD proposed. Each functional has its own relaxations. Signs are for an axis along the polarisation, as counted from the fluorite structure. This quantity wasn't checked against measurements in HfO2 or ZrO2."], "members": [{"member": "Hf0.5Zr0.5O2", "r²SCAN+rVV10": -0.92, "r²SCAN": -0.72, "PBEsol": -0.83, "LDA": -1.07}, {"member": "HfO2", "r²SCAN+rVV10": -0.84, "r²SCAN": -0.67, "PBEsol": -0.77, "LDA": -0.96}, {"member": "ZrO2", "r²SCAN+rVV10": -1.03, "r²SCAN": -0.8, "PBEsol": -0.92, "LDA": -1.22}], "agreement": {"margin": 0.015, "all methods": {"on_each_member's_sign": {"agree": 3, "disagree": 0}, "on_each_pair's_order": {"agree": 3, "disagree": 0}}, "r²SCAN against r²SCAN+rVV10": {"on_each_member's_sign": {"agree": 3, "disagree": 0}, "on_each_pair's_order": {"agree": 3, "disagree": 0}, "mean_difference": 0.2, "mean_absolute_difference_as_percent_of_the_mean_size": 21.5, "mean_absolute_difference_in_changes_between_members_as_percent_of_their_mean_size": 31.6}, "PBEsol against r²SCAN+rVV10": {"on_each_member's_sign": {"agree": 3, "disagree": 0}, "on_each_pair's_order": {"agree": 3, "disagree": 0}, "mean_difference": 0.09, "mean_absolute_difference_as_percent_of_the_mean_size": 9.7, "mean_absolute_difference_in_changes_between_members_as_percent_of_their_mean_size": 21.1}, "LDA against r²SCAN+rVV10": {"on_each_member's_sign": {"agree": 3, "disagree": 0}, "on_each_pair's_order": {"agree": 3, "disagree": 0}, "mean_difference": -0.153, "mean_absolute_difference_as_percent_of_the_mean_size": 16.5, "mean_absolute_difference_in_changes_between_members_as_percent_of_their_mean_size": 36.8}}}, {"quantity": "the polar phase's d33 with its plane clamped, in pm/V", "methods_and_checks": ["DFT, for one domain at 0 K, from structures that the learned potential PET-MAD proposed. Each functional has its own relaxations. Signs are for an axis along the polarisation, as counted from the fluorite structure. This quantity wasn't checked against measurements in HfO2 or ZrO2."], "members": [{"member": "Hf0.5Zr0.5O2", "r²SCAN+rVV10": -2.28, "r²SCAN": -1.79, "PBEsol": -2.12, "LDA": -2.62}, {"member": "HfO2", "r²SCAN+rVV10": -1.98, "r²SCAN": -1.57, "PBEsol": -1.88, "LDA": -2.26}, {"member": "ZrO2", "r²SCAN+rVV10": -2.61, "r²SCAN": -2.01, "PBEsol": -2.41, "LDA": -3.08}], "agreement": {"margin": 0.05, "all methods": {"on_each_member's_sign": {"agree": 3, "disagree": 0}, "on_each_pair's_order": {"agree": 3, "disagree": 0}}, "r²SCAN against r²SCAN+rVV10": {"on_each_member's_sign": {"agree": 3, "disagree": 0}, "on_each_pair's_order": {"agree": 3, "disagree": 0}, "mean_difference": 0.5, "mean_absolute_difference_as_percent_of_the_mean_size": 21.8, "mean_absolute_difference_in_changes_between_members_as_percent_of_their_mean_size": 30.2}, "PBEsol against r²SCAN+rVV10": {"on_each_member's_sign": {"agree": 3, "disagree": 0}, "on_each_pair's_order": {"agree": 3, "disagree": 0}, "mean_difference": 0.153, "mean_absolute_difference_as_percent_of_the_mean_size": 6.7, "mean_absolute_difference_in_changes_between_members_as_percent_of_their_mean_size": 15.9}, "LDA against r²SCAN+rVV10": {"on_each_member's_sign": {"agree": 3, "disagree": 0}, "on_each_pair's_order": {"agree": 3, "disagree": 0}, "mean_difference": -0.363, "mean_absolute_difference_as_percent_of_the_mean_size": 15.9, "mean_absolute_difference_in_changes_between_members_as_percent_of_their_mean_size": 30.2}}}, {"quantity": "the tetragonal phase's static permittivity normal to the film, with its fourfold axis along the film's normal", "methods_and_checks": ["DFT, for one domain at 0 K, from structures that the learned potential PET-MAD proposed. Each functional has its own relaxations. Against measurements, the static permittivity of stress-free cells in r²SCAN+rVV10 had errors of −31 to +145% (8 values) in HfO2 and its alloys and −11 to +27% (6 values) in ZrO2 and its alloys."], "members": [{"member": "Hf0.5Zr0.5O2", "note": "In r²SCAN the tetragonal cell has distorted with the cell's own period, and only 29% of the Hf and Zr that could have eight bonds keep them. That can halve its permittivity. The other methods are in a less distorted form.", "r²SCAN+rVV10": 21.4, "r²SCAN": 18.6, "PBEsol": 23.1, "LDA": 24.5}, {"member": "HfO2", "note": "In every method the tetragonal cell has distorted with the cell's own period, and only 29 to 46% of the Hf and Zr that could have eight bonds keep them. That can halve its permittivity.", "r²SCAN+rVV10": 18.7, "r²SCAN": 19.1, "PBEsol": 19.9, "LDA": 19.9}, {"member": "ZrO2", "r²SCAN+rVV10": 21.1, "r²SCAN": 20.1, "PBEsol": 25.0}], "agreement": {"margin": 0.2, "all methods": {"on_each_member's_sign": {"agree": 3, "disagree": 0}, "on_each_pair's_order": {"agree": 1, "disagree": 2}}, "r²SCAN against r²SCAN+rVV10": {"on_each_member's_sign": {"agree": 3, "disagree": 0}, "on_each_pair's_order": {"agree": 1, "disagree": 2}, "mean_difference": -1.13, "mean_absolute_difference_as_percent_of_the_mean_size": 6.9, "mean_absolute_difference_in_changes_between_members_as_percent_of_their_mean_size": 118.5}, "PBEsol against r²SCAN+rVV10": {"on_each_member's_sign": {"agree": 3, "disagree": 0}, "on_each_pair's_order": {"agree": 2, "disagree": 1}, "mean_difference": 2.27, "mean_absolute_difference_as_percent_of_the_mean_size": 11.1, "mean_absolute_difference_in_changes_between_members_as_percent_of_their_mean_size": 100.0}, "LDA against r²SCAN+rVV10": {"on_each_member's_sign": {"agree": 2, "disagree": 0}, "on_each_pair's_order": {"agree": 1, "disagree": 0}, "mean_difference": 2.15, "mean_absolute_difference_as_percent_of_the_mean_size": 10.7, "mean_absolute_difference_in_changes_between_members_as_percent_of_their_mean_size": 70.4}}}, {"quantity": "the monoclinic phase's static permittivity normal to the film, with its long axis (when stress-free) along the film's normal and its twofold axis in the film's plane", "methods_and_checks": ["DFT, for one domain at 0 K, from structures that the learned potential PET-MAD proposed. Each functional has its own relaxations. Against measurements, the static permittivity of stress-free cells in r²SCAN+rVV10 had errors of −31 to +145% (8 values) in HfO2 and its alloys and −11 to +27% (6 values) in ZrO2 and its alloys."], "members": [{"member": "Hf0.5Zr0.5O2", "r²SCAN+rVV10": 15.4, "r²SCAN": 15.6, "PBEsol": 15.9, "LDA": 15.2}, {"member": "HfO2", "r²SCAN+rVV10": 14.6, "r²SCAN": 14.9, "PBEsol": 15.2, "LDA": 14.5}, {"member": "ZrO2", "r²SCAN+rVV10": 16.1, "r²SCAN": 16.3, "PBEsol": 16.6, "LDA": 15.8}], "agreement": {"margin": 0.2, "all methods": {"on_each_member's_sign": {"agree": 3, "disagree": 0}, "on_each_pair's_order": {"agree": 3, "disagree": 0}}, "r²SCAN against r²SCAN+rVV10": {"on_each_member's_sign": {"agree": 3, "disagree": 0}, "on_each_pair's_order": {"agree": 3, "disagree": 0}, "mean_difference": 0.233, "mean_absolute_difference_as_percent_of_the_mean_size": 1.5, "mean_absolute_difference_in_changes_between_members_as_percent_of_their_mean_size": 6.7}, "PBEsol against r²SCAN+rVV10": {"on_each_member's_sign": {"agree": 3, "disagree": 0}, "on_each_pair's_order": {"agree": 3, "disagree": 0}, "mean_difference": 0.533, "mean_absolute_difference_as_percent_of_the_mean_size": 3.5, "mean_absolute_difference_in_changes_between_members_as_percent_of_their_mean_size": 6.7}, "LDA against r²SCAN+rVV10": {"on_each_member's_sign": {"agree": 3, "disagree": 0}, "on_each_pair's_order": {"agree": 3, "disagree": 0}, "mean_difference": -0.2, "mean_absolute_difference_as_percent_of_the_mean_size": 1.3, "mean_absolute_difference_in_changes_between_members_as_percent_of_their_mean_size": 13.3}}}]}